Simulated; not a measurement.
{"formula": "Ca2Ni3ZnP4", "space_group": "P-4m2", "property": "electric field gradients and quadrupole couplings", "method": {"name": "r²SCAN", "program": "our DFT code", "known_error": "In our tests on 74 crystals, 83 quadrupole couplings of various elements lay typically 10% from the measured ones, and within 25% four times in five, though small ones can be far off."}, "notes": ["The gradients are for atoms at rest. Vzz is the tensor's principal value of largest size. A coupling is the size of eQVzz/h, for the isotope's tabulated quadrupole moment Q (Stone, IAEA, INDC(NDS)-0833, 2021). A site's number counts its element's sites in the structure's order."], "caution": "Some of these results are doubtful; see the notes after them.", "structure": {"cell": {"a": 3.978, "c": 9.456}, "sites": [["Ca", "2g", 0, 0.5, 0.2604], ["Ni", "1a", 0, 0, 0], ["Ni", "2g", 0, 0.5, 0.6137], ["Zn", "1b", 0.5, 0.5, 0], ["P", "1c", 0.5, 0.5, 0.5], ["P", "1d", 0, 0, 0.5], ["P", "2g", 0, 0.5, 0.8557]], "relaxed_in": "r²SCAN", "starting_structure": "a calculated one from the Alexandria database"}, "values": {"sites": {"Ca": {"Vzz_1e21_V_per_m2": 0.84, "asymmetry": 0.6, "isotope": "43Ca", "quadrupole_coupling_size_MHz": 0.827, "highest_NQR_line_MHz": 0.17}, "Ni1": {"Vzz_1e21_V_per_m2": 1.01, "asymmetry": 0.0, "isotope": "61Ni", "quadrupole_coupling_size_MHz": 3.96, "highest_NQR_line_MHz": 1.98}, "Ni2": {"Vzz_1e21_V_per_m2": -1.92, "asymmetry": 0.35, "isotope": "61Ni", "quadrupole_coupling_size_MHz": 7.52, "highest_NQR_line_MHz": 3.83}, "Zn": {"Vzz_1e21_V_per_m2": -0.19, "asymmetry": 0.0, "Vzz_axis": "along c", "isotope": "67Zn", "quadrupole_coupling_size_MHz": 0.556, "highest_NQR_line_MHz": 0.167}, "P1": {"Vzz_1e21_V_per_m2": -6.39, "asymmetry": 0.0}, "P2": {"Vzz_1e21_V_per_m2": -6.67, "asymmetry": 0.0}, "P3": {"Vzz_1e21_V_per_m2": 0.85, "asymmetry": 0.39}}}, "ground_state": {"method": "r²SCAN", "program": "our DFT code", "energy_above_hull_meV_per_atom": 84, "magnetic_order": "none"}, "notes_on_the_results": {"notes": ["The gradient at Ni1 and Ni2 is less sure than the known error says. In our repeats of gradients over 0.3 × 10²¹ V/m² that passed our other checks, our DFT code's and VASP's sizes differed by over a quarter at 17 of 48 sites of Ni and 12 of 44 of Ir, against 4% of all others.", "At Ca, Ni1, Ni2, P1, P2 and P3, a coarser mesh of k-points may change the gradient by up to a quarter, or by 0.04 × 10²¹ V/m² where it is small."]}, "run_times": {"this_property": ["Our DFT code, r²SCAN single point with electric field gradients (10 atoms, 2,700 k-points): 23 s on 16 vCPUs (AMD EPYC).", "Our DFT code, r²SCAN single point with electric field gradients (10 atoms, 1,280 k-points): 37 s on 4 vCPUs (AMD EPYC).", "Together these used 8.6 vCPU-minutes."]}}